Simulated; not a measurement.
{"formula": "Ba2BiSbO6", "space_group": "C2/m", "property": "quasiparticle band gap", "method": {"name": "G₀W₀ from r²SCAN, without phonons or spin–orbit coupling, but for the values that name the coupling", "program": "dft", "known_error": "In our tests on nine simple compounds of Tl, Pb or Bi, G₀W₀ from r²SCAN was 0.3 eV too wide on average with spin–orbit coupling."}, "notes": ["For the gap with spin–orbit coupling, each band edge is moved as the coupling moves it in r²SCAN.", "Excitons absorb light below this gap: by some tens of meV in a covalent semiconductor, by up to several tenths of an eV in an oxide, and by 1 to 4 eV where molecular ions or separate groups, such as NO₂⁻ or VO₄³⁻, hold them.", "The DFT code gives the quasiparticle levels, and our own scripts extrapolate them in plane waves and k-points and interpolate them onto a denser mesh of k-points.", "Coordinates of k are in the reciprocal axes of the conventional cell."], "values": {"band_gap_eV": 3.21, "gap_type": "indirect", "valence_top_at": "zone-boundary point k = (0.5, 0.5, −0.5)", "conduction_bottom_at": "zone-boundary point k = (0, 0, 0.5)", "least_direct_gap_eV": 4.37, "least_direct_gap_at": "near k = (0.17, 0, −0.54)", "numerical_error_eV": 0.1, "quasiparticle_weight_at_valence_top": 0.78, "quasiparticle_weight_at_conduction_bottom": 0.82, "gap_between_the_same_states_in_r²SCAN_eV": 2.28, "gap_between_the_same_states_with_bare_exchange_eV": 8.7, "band_gap_with_spin_orbit_eV": 2.95, "least_direct_gap_with_spin_orbit_eV": 4.11}, "structure": {"cell": {"a": 10.465, "b": 6.041, "c": 6.094, "beta": 125.32}, "sites": [["Ba", "4i", 0.2489, 0, 0.7459], ["Bi", "2a", 0, 0, 0], ["Sb", "2d", 0, 0.5, 0.5], ["O", "4i", 0.2692, 0, 0.2141], ["O", "8j", 0.0294, 0.2666, 0.2999]], "relaxed_in": "r²SCAN", "starting_structure": "a measured one from the Crystallography Open Database"}, "ground_state": {"method": "r²SCAN", "program": "dft", "energy_above_hull_meV_per_atom": 0, "band_gap_eV": 2.28, "band_gap_with_spin_orbit_eV": 2.02, "magnetic_order": "none"}, "notes_on_the_results": {"notes": ["On 27 k-points, with the screening and the empty bands cut off at 100 eV, G₀W₀'s gap is an unconverged 2.98 eV. Extrapolating the mesh, from 18 and 27 points, changes that by −0.03 eV. Extrapolating the basis, by runs with harder PAW files and cutoffs of up to 260 eV on a coarser mesh, and by a remainder that is fitted to higher cutoffs in small cells, changes it by +0.26 eV. An edge lies between the mesh's points, where the correction is interpolated. The numerical error is about ±0.10 eV, mostly from the basis."]}, "run_times": {"this_property": ["G₀W₀@r²SCAN quasiparticle energies with their ground state, 5 runs (10 atoms): from 10 s (2×2×2 k-mesh, 400 bands, 100 eV screening cutoff) to 38 s (2×2×2 k-mesh, 806 bands, 165 eV screening cutoff) on 4 vCPUs (AMD EPYC), summing to 1.7 min.", "G₀W₀@r²SCAN quasiparticle energies with their ground state (10 atoms, 2×2×2 k-mesh, 1,546 bands, 260 eV screening cutoff): 28 s on 16 vCPUs (AMD EPYC).", "r²SCAN single point with band energies, 2 runs (10 atoms, 4×4×4 k-mesh): 8 s (bands at 1 k-point) and 9 s (bands at 12 k-points) on 4 vCPUs (AMD EPYC).", "r²SCAN+SOC single point with band energies (10 atoms, 4×4×4 k-mesh, with a search for the band edges over many further k-points): 14 s on 16 vCPUs (AMD EPYC).", "Together these used 19 vCPU-minutes."]}}